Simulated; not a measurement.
{"formula": "EuRh2Ge2", "space_group": "I4/mmm", "property": "optical response and colour of a metal", "method": {"name": "r²SCAN", "program": "dft", "known_error": "In our tests on 21 metals, its reflectance near 633 nm missed the measured one by 4 percentage points in the median, but by 19 to 28 in copper, TiN and AuAl₂, and in an earlier test by 38 in VN."}, "notes": ["The spectrum is that of independent particles, without local fields or spin–orbit coupling. The free electrons' damping isn't calculated, but taken as 0.1 eV. The transitions between bands are smeared by 0.1 eV, and their lifetimes, which would smooth peaks and dips, are left out.", "A reflectance is a flat surface's at normal incidence, and the colour is that of its mirror reflection in daylight. They and ε are means over polarisations. The film is free-standing and has that mean ε, and the sunlight is AM1.5G. The sphere is far smaller than the wavelength, and a value for a range is a mean over photon energy. The dip is the lowest clear local minimum from 390 to 750 nm, and its place is only rough.", "These are the figures of the magnetic order that is given, and can change much with that order. The plasma energy and colour can be far off if the moments are false. r²SCAN misplaces the f levels of Eu, so the transitions from or to them are unreliable.", "The lowest plasmon is taken as the first energy at which ε₁ rises through zero with an ε₂ under 2, or under 5 if that zero is sharp. The strongest peak of energy loss can lie far higher. Over 8 eV ε₁ often grazes zero, so the plasmon can be many eV wide, and another zero could have counted. Its energy hasn't been tested against measurement.", "The remaining notes are on the crystal's structure and ground state.", "r²SCAN puts Eu's filled 4f levels too high, which narrows the gap of a compound of divalent Eu or closes it, and its volume can be 5% too small.", "r²SCAN can choose the wrong magnetic order in a metal."], "caution": "The crystal's structure or ground state is in some doubt; see the notes after the results.", "structure": {"cell": {"a": 4.163, "c": 10.589}, "sites": [["Eu", "2a", 0, 0, 0], ["Rh", "4d", 0, 0.5, 0.25], ["Ge", "4e", 0, 0, 0.3715]], "relaxed_in": "r²SCAN", "starting_structure": "a calculated one from the Materials Project"}, "values": {"unscreened_plasma_energy_of_free_electrons_eV": 3.77, "least_unscreened_plasma_energy_over_polarisations_eV": 3.26, "polarisation_of_plasmon_and_onset": "along c", "lowest_plasmon_eV": 14.2, "interband_onset_eV": null, "reflectance_percent": {"450 nm": 43, "550 nm": 46, "633 nm": 49, "650 nm": 50}, "permittivity_at_633_nm": {"ε1": 0.22, "ε2": 16}, "dip_in_reflectance": {"wavelength_nm": 490, "reflectance_percent": 39}, "interband_ε2": {"0.5 eV": 40, "0.75 eV": 44, "1 eV": 28, "1.25 eV": 21, "1.5 eV": 19, "2 eV": 15, "3 eV": 13, "5 eV": 6.2}, "colour_CIELAB": {"L*": 73, "a*": 4, "b*": 4, "C*": 6}, "sunlight_absorbed_by_an_opaque_piece_percent": 46, "daylight_through_a_10_nm_film_percent": 33, "width_of_hyperbolic_range_eV": 0.0, "absorption_of_a_small_sphere_in_water_um2_per_um3": {"400 to 700 nm": 18, "700 to 1350 nm": 6.5}, "mean_interband_ε2_from_800_to_2500_nm": 30}, "ground_state": {"method": "r²SCAN", "program": "dft", "energy_above_hull_meV_per_atom": 0, "magnetic_order": "ferromagnetic", "kind_of_order_is_decided_in_this_method": false}, "notes_on_the_results": {"notes": ["The free electrons' plasma energy is 3.77 eV (3.3 across c and 4.6 along c). The plasmon is given for light polarised along c, where the crystal conducts best. That polarisation's ε₁ first rises through zero at 2.39 eV, but with an ε₂ of 7.0 that is too damped to count as a plasmon. The lowest zero that is sharp, or has little loss, is the plasmon at 14.20 eV.", "Up to 8 eV, the mean ε₂ of the transitions between bands has a local peak of 43 at 0.7 eV. For light polarised along c, the ε₂ of the transitions between bands is already over 1 at 0.3 eV, the lowest energy that is looked at, so no onset is given. A clear window, in which it stays under 1 just above the plasmon, is looked for only where the plasmon lies under 5 eV.", "At 633 nm, by axis, ε is 0.86 + 18i across c and −1.0 + 10i along c. Depending on the polarisation, it reflects 51% across c and 45% along c, a contrast of 7 points by the unrounded values.", "Between 0.5 and 5 eV, a small sphere of it in water absorbs with its most prominent peak at 2.36 eV, where its cross-section for each volume is 21 μm² per μm³ and ε is −0.51 + 7.4i for the polarisation that absorbs most. By 5 eV that cross-section has risen further, to 55. The sphere's plasmon needs ε₁ near −3.5 and a small ε₂.", "From 2.95 eV to 4.64 eV, ε₁ is negative for one polarisation and positive for another, and that is the widest of several such stretches. But to count as hyperbolic it has to be larger in size than ε₂ in both, and no such range is 0.05 eV wide. Within that stretch it comes nearest at 3.80 eV, where ε is −2.8 + 8.1i across c and 3.3 + 7.1i along c.", "The remaining notes are on the crystal's structure and ground state.", "The magnetic order is undecided, since the lowest states are too close to rank with confidence."]}, "run_times": {"this_property": ["r²SCAN single point with independent-particle optics (5 atoms, 972 k-points, 50 empty bands, spin-polarised): 16 min on 4 vCPUs (AMD EPYC)."]}}